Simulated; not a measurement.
{"series": "recombinative desorption, as the site's atoms change (reaction: Br* + H* → HBr(g); crystal: Si; face: (111); cover of the other sites: H; site: two neighbouring top atoms)", "what_changes": "the site's atoms", "about": "These values are gathered from the members' own records, and the series may have further members that aren't given here. A pair of members is compared in the methods that have both. The methods disagree on it if two put it in opposite orders, each by more than any stated margin, and it's otherwise too close to tell if one is within that margin. Signs are counted likewise. A percentage is null where the mean size is within the margin. Agreement between methods doesn't show that they're right.", "quantities": [{"quantity": "the barrier from the lowest earlier minimum on the surface to the saddle, in eV", "methods_and_checks": ["Plane-wave PAW DFT on slabs in the DFT code, with no zero-point terms. A learned potential proposed the structures, r²SCAN+rVV10 converged them, and any other method is a single point on those. This sort of step missed our check against measurements. Against 6 measured barriers to the desorption of H₂ from Si, Ge and diamond, and of HCl and HBr from Ge, with zero-point terms added and the lowest of our mechanisms for each, r²SCAN+rVV10 was off by 0.33 eV on average (15% of their mean size), and too high in 4. On the same structures the error was 0.34 eV (15%) in HSE06-D3(BJ), 0.43 eV (19%) in rev-vdW-DF2, 0.49 eV (21%) in RPBE. Of 8 differences over 0.3 eV between those cases, r²SCAN+rVV10 had the right sign in 8, and was off by 0.63 eV (39%) on average. Most of the references rest on desorption peaks with an assumed prefactor, and are uncertain by about 15%. The largest misses, on diamond, are each for one mechanism. RPBE has no dispersion term, so can put a state that dispersion binds, as it does a large adsorbed molecule, far too high. The methods' agreement is therefore also counted without it."], "members": [{"member": "at two neighbouring top atoms (Ge–Br and Ge–H)", "r²SCAN+rVV10": 2.4, "HSE06-D3(BJ)": 2.47, "rev-vdW-DF2": 2.2, "RPBE": 2.15}, {"member": "at two neighbouring top atoms (Si–Br and Ge–H)", "note": "Its own record lists a doubt. Its saddle is very loose, or another motion's.", "r²SCAN+rVV10": 2.7, "HSE06-D3(BJ)": 2.69, "rev-vdW-DF2": 2.38, "RPBE": 2.4}], "agreement": {"margin": 0.03, "all methods but RPBE": {"on_each_member's_sign": {"agree": 2, "disagree": 0}, "on_each_pair's_order": {"agree": 1, "disagree": 0}}, "all methods": {"on_each_member's_sign": {"agree": 2, "disagree": 0}, "on_each_pair's_order": {"agree": 1, "disagree": 0}}, "HSE06-D3(BJ) against r²SCAN+rVV10": {"on_each_member's_sign": {"agree": 2, "disagree": 0}, "on_each_pair's_order": {"agree": 1, "disagree": 0}, "mean_difference": 0.03, "mean_absolute_difference_as_percent_of_the_mean_size": 1.6, "mean_absolute_difference_in_changes_between_members_as_percent_of_their_mean_size": 26.7}, "rev-vdW-DF2 against r²SCAN+rVV10": {"on_each_member's_sign": {"agree": 2, "disagree": 0}, "on_each_pair's_order": {"agree": 1, "disagree": 0}, "mean_difference": -0.26, "mean_absolute_difference_as_percent_of_the_mean_size": 10.2, "mean_absolute_difference_in_changes_between_members_as_percent_of_their_mean_size": 40.0}, "RPBE against r²SCAN+rVV10": {"on_each_member's_sign": {"agree": 2, "disagree": 0}, "on_each_pair's_order": {"agree": 1, "disagree": 0}, "mean_difference": -0.275, "mean_absolute_difference_as_percent_of_the_mean_size": 10.8, "mean_absolute_difference_in_changes_between_members_as_percent_of_their_mean_size": 16.7}}}, {"quantity": "the largest rise on the whole way from the reactants to the products, any desorption included, in eV", "methods_and_checks": ["Plane-wave PAW DFT on slabs in the DFT code, with no zero-point terms. A learned potential proposed the structures, r²SCAN+rVV10 converged them, and any other method is a single point on those. This sort of step missed our check against measurements. Against 6 measured barriers to the desorption of H₂ from Si, Ge and diamond, and of HCl and HBr from Ge, with zero-point terms added and the lowest of our mechanisms for each, r²SCAN+rVV10 was off by 0.33 eV on average (15% of their mean size), and too high in 4. On the same structures the error was 0.34 eV (15%) in HSE06-D3(BJ), 0.43 eV (19%) in rev-vdW-DF2, 0.49 eV (21%) in RPBE. Of 8 differences over 0.3 eV between those cases, r²SCAN+rVV10 had the right sign in 8, and was off by 0.63 eV (39%) on average. Most of the references rest on desorption peaks with an assumed prefactor, and are uncertain by about 15%. The largest misses, on diamond, are each for one mechanism. RPBE has no dispersion term, so can put a state that dispersion binds, as it does a large adsorbed molecule, far too high. The methods' agreement is therefore also counted without it."], "members": [{"member": "at two neighbouring top atoms (Ge–Br and Ge–H)", "r²SCAN+rVV10": 2.67, "HSE06-D3(BJ)": 2.74, "rev-vdW-DF2": 2.58, "RPBE": 2.16}, {"member": "at two neighbouring top atoms (Si–Br and Ge–H)", "note": "Its own record lists a doubt.", "r²SCAN+rVV10": 3.01, "HSE06-D3(BJ)": 3.06, "rev-vdW-DF2": 2.94, "RPBE": 2.5}], "agreement": {"margin": 0.03, "all methods but RPBE": {"on_each_member's_sign": {"agree": 2, "disagree": 0}, "on_each_pair's_order": {"agree": 1, "disagree": 0}}, "all methods": {"on_each_member's_sign": {"agree": 2, "disagree": 0}, "on_each_pair's_order": {"agree": 1, "disagree": 0}}, "HSE06-D3(BJ) against r²SCAN+rVV10": {"on_each_member's_sign": {"agree": 2, "disagree": 0}, "on_each_pair's_order": {"agree": 1, "disagree": 0}, "mean_difference": 0.06, "mean_absolute_difference_as_percent_of_the_mean_size": 2.1, "mean_absolute_difference_in_changes_between_members_as_percent_of_their_mean_size": 5.9}, "rev-vdW-DF2 against r²SCAN+rVV10": {"on_each_member's_sign": {"agree": 2, "disagree": 0}, "on_each_pair's_order": {"agree": 1, "disagree": 0}, "mean_difference": -0.08, "mean_absolute_difference_as_percent_of_the_mean_size": 2.8, "mean_absolute_difference_in_changes_between_members_as_percent_of_their_mean_size": 5.9}, "RPBE against r²SCAN+rVV10": {"on_each_member's_sign": {"agree": 2, "disagree": 0}, "on_each_pair's_order": {"agree": 1, "disagree": 0}, "mean_difference": -0.51, "mean_absolute_difference_as_percent_of_the_mean_size": 18.0, "mean_absolute_difference_in_changes_between_members_as_percent_of_their_mean_size": 0.0}}}, {"quantity": "the reaction energy, in eV", "methods_and_checks": ["Plane-wave PAW DFT on slabs in the DFT code, with no zero-point terms. A learned potential proposed the structures, r²SCAN+rVV10 converged them, and any other method is a single point on those. This sort of step missed our check against measurements. Against 6 measured barriers to the desorption of H₂ from Si, Ge and diamond, and of HCl and HBr from Ge, with zero-point terms added and the lowest of our mechanisms for each, r²SCAN+rVV10 was off by 0.33 eV on average (15% of their mean size), and too high in 4. On the same structures the error was 0.34 eV (15%) in HSE06-D3(BJ), 0.43 eV (19%) in rev-vdW-DF2, 0.49 eV (21%) in RPBE. Of 8 differences over 0.3 eV between those cases, r²SCAN+rVV10 had the right sign in 8, and was off by 0.63 eV (39%) on average. Most of the references rest on desorption peaks with an assumed prefactor, and are uncertain by about 15%. The largest misses, on diamond, are each for one mechanism. RPBE has no dispersion term, so can put a state that dispersion binds, as it does a large adsorbed molecule, far too high. The methods' agreement is therefore also counted without it."], "members": [{"member": "at two neighbouring top atoms (Ge–Br and Ge–H)", "r²SCAN+rVV10": 2.67, "HSE06-D3(BJ)": 2.74, "rev-vdW-DF2": 2.58, "RPBE": 2.15}, {"member": "at two neighbouring top atoms (Si–Br and Ge–H)", "note": "Its own record lists a doubt.", "r²SCAN+rVV10": 3.01, "HSE06-D3(BJ)": 3.06, "rev-vdW-DF2": 2.94, "RPBE": 2.5}], "agreement": {"margin": 0.03, "all methods but RPBE": {"on_each_member's_sign": {"agree": 2, "disagree": 0}, "on_each_pair's_order": {"agree": 1, "disagree": 0}}, "all methods": {"on_each_member's_sign": {"agree": 2, "disagree": 0}, "on_each_pair's_order": {"agree": 1, "disagree": 0}}, "HSE06-D3(BJ) against r²SCAN+rVV10": {"on_each_member's_sign": {"agree": 2, "disagree": 0}, "on_each_pair's_order": {"agree": 1, "disagree": 0}, "mean_difference": 0.06, "mean_absolute_difference_as_percent_of_the_mean_size": 2.1, "mean_absolute_difference_in_changes_between_members_as_percent_of_their_mean_size": 5.9}, "rev-vdW-DF2 against r²SCAN+rVV10": {"on_each_member's_sign": {"agree": 2, "disagree": 0}, "on_each_pair's_order": {"agree": 1, "disagree": 0}, "mean_difference": -0.08, "mean_absolute_difference_as_percent_of_the_mean_size": 2.8, "mean_absolute_difference_in_changes_between_members_as_percent_of_their_mean_size": 5.9}, "RPBE against r²SCAN+rVV10": {"on_each_member's_sign": {"agree": 2, "disagree": 0}, "on_each_pair's_order": {"agree": 1, "disagree": 0}, "mean_difference": -0.515, "mean_absolute_difference_as_percent_of_the_mean_size": 18.1, "mean_absolute_difference_in_changes_between_members_as_percent_of_their_mean_size": 2.9}}}]}